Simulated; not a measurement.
{"formula": "AgInSe2", "space_group": "I-42d", "property": "the band gap in the modified Becke–Johnson potential, a semilocal stand-in for a hybrid", "method": {"name": "the mBJ potential, starting from the crystal as relaxed in r²SCAN+rVV10", "program": "VASP 6.6.1", "run_in": "mBJ", "in_general": "Tran and Blaha's potential (2009) is made for gaps. It is self-consistent on the ground state's structure and magnetic order, without spin–orbit coupling. In our tests against measured gaps, it erred by 0.2 eV without bias for 29 common s–p semiconductors, where r²SCAN was 0.55 too low. mBJ averaged 0.7 too low for wide-gap insulators, 0.4 for empty d shells and 1.3 for copper(I). Open d shells can be far off. VASP gives the potential and its levels, and our own scripts find the band edges.", "caveats": ["The authors of mBJ fitted its two parameters to the measured band gaps of 23 solids, and this crystal may have been among them."]}, "structure": {"cell": {"a": 6.124, "c": 11.774}, "sites": [["Ag", "4a", 0, 0, 0], ["In", "4b", 0, 0, 0.5], ["Se", "8d", 0.2556, 0.25, 0.125]], "relaxed_in": "r²SCAN+rVV10", "starting_structure": "a measured one from the Crystallography Open Database"}, "values": {"band_gap_in_mBJ_in_eV": 1.01, "excess_of_the_least_direct_gap_over_the_band_gap_in_mBJ_in_eV": 0}, "notes_on_the_results": {"notes": ["Band gap in mBJ, by VASP, on the structure that r²SCAN+rVV10 gave: 1.01 eV, direct, at Γ.", "The potential's strength c, which follows from the cell's mean of |∇ρ|/ρ, is 1.27. Becke and Johnson's own potential has c = 1.", "Band gap in r²SCAN+rVV10 itself, by our DFT code in the ground state: 0.36 eV, direct, at Γ."]}, "run_times": {"this_calculation": ["VASP, mBJ ground state and band-edge search (8 atoms, 5×5×5 k-mesh): 3.2 min on 16 vCPUs (AMD EPYC)."]}}